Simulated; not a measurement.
{"what": "The passage of one Ne atom from the gas through monolayer 1H-MoS₂ with a vacancy of one Mo and all its six S neighbours.", "series": ["Gases through monolayer 1H-MoS₂ with a vacancy of one Mo and all its six S neighbours (the gas changes)", "Ne through openings in monolayer 1H-MoS₂ (the opening changes)", "Ne through sheets with a vacancy of one metal and all its six chalcogen neighbours (the sheet changes)"], "method": "Plane-wave PAW DFT in VASP 6.6.1, with Gaussian smearing of 0.01 eV, and a correction of the energy for the cell's dipole. Structures, and every value that names no other method, are from r²SCAN+rVV10 on Γ alone, at its own lattice constant. Structures, paths and vibrations are on quicker settings (450 eV, coarser grids and softer datasets), and the values under energies are single points at 500 eV. At each minimum and top the next lower total moment was tried too. So was the next higher, if the free guest and the empty sheet have that much, if moments were opposed, or if the gap for turning a spin was under 1.2 eV. Where a low-lying state had two or more unpaired electrons on separate atoms, one start with those opposed was tried as well. The values of HSE06+D3(BJ), rev-vdW-DF2, RPBE+D3(0) are single points at those structures, from r²SCAN+rVV10's lowest spin state and any of another total within 0.4 eV, and not their own minima or saddles. D3 is added by the library dftd3, with no three-body term. Each value under energies includes the change that r²SCAN+rVV10 gave on a shifted 2×2 k-mesh. The periodic cell is neutral, with one guest, and the sheet free-standing, with no substrate or field. Spin is collinear, with no spin–orbit coupling. Energies are static, with no zero-point or thermal terms, except where they say so.", "search": "The learned potential PET-MAD-S 1.6 proposed the structures. It relaxed the gas from 36 random places and turns within the sheet, each at a fixed height and within 3.4 Å of the defect's middle, and from ten above it. From 4 of the lowest of those in which the gas and the sheet stayed whole, it pulled the gas out to both sides, which gave 4 whole ways through. r²SCAN+rVV10 followed the lowest from end to end, by our own optimiser: each image was relaxed across the path, with a spring to its proposed place, and the saddles of any highest humps were then converged with no spring. A saddle's order was tested only in the gas's own vibrations. Minima were relaxed in r²SCAN+rVV10 with every atom free and the cell fixed. No way was tried on which the gas comes out in pieces or changes atoms with the sheet, and reactions weren't searched for, so a lower route or minimum may exist.", "lab_check": "This kind missed four of its five marks against measurements, in r²SCAN+rVV10, one of them only for want of two rates. The barriers out of bilayer silica's cage for Ar, Kr and Xe are 1% under, 11% over and 22% over those that we infer from release temperatures on Ru (Zhong et al., Adv. Funct. Mater. 29, 1806583), so their rise from Ar to Xe is 57% too steep. Ten wells on graphene are 19% deeper in all than values scaled from graphite's, and neon's twice as deep. Three wells' heights are within 4%. Of twelve measured limits on rates through perfect sheets, ten are met, and for two we have no rate. We found no measured barrier for a known vacancy, boundary or hole, so those are unchecked.", "known_errors": "The search can miss a lower path or minimum. Eight random cases were searched again, harder and from another seed: seven gave the same within 2 meV, and one a top 16% higher. In cells 1.8 times as large, three cases on graphene and h-BN had tops and wells within 7%. The other functionals are at the main one's lattice constant, so part of their spread is strain. In graphene and h-BN, RPBE gains about 0.8 eV for each Å by which the sheet's bonds lengthen in all, which can be most of a low barrier, and rev-vdW-DF2 a third of that. On the chalcogenides that turns the relaxations' noise into up to 0.01 eV, or all of helium's well. ", "definitions": "Energies count from the free, relaxed gas and the empty sheet, unless they say otherwise. The path runs from above the sheet to below it. A height is that of the gas's centre of mass over the sheet's middle plane, as that lies about the opening. A well is a minimum in which the gas is whole, and none of its atoms lies within 1.2 times their covalent radii's sum of one of the sheet's. A minimum that fails that test counts as bonded, but for a noble gas's. The energy that is simply called the well's is that of the lowest before the path's first hump, or where the faces are alike, of any deeper one after its last, whose mirror image would come first. One within the opening is any between the first and last humps, and can lie outside the sheet. The contacts are the shortest, and the tightest for the atoms' covalent radii, and needn't be whole shells. An element's widening is the mean move, away from the gas and within the sheet's plane, of its atom that is nearest to the gas and any up to 0.3 Å further.", "empty_sheet": {"cell": "Mo26S48", "lattice_constant_A": 3.176, "faces_are_alike": true, "widest_straight_channel_radius_to_the_nuclei_A": 3.09, "cell_moment_muB": {"r²SCAN+rVV10": 6.0, "HSE06+D3(BJ)": 6.0, "rev-vdW-DF2": 6.0, "RPBE+D3(0)": 6.0}, "largest_opposed_moments_in_the_atoms'_spheres_muB": {"HSE06+D3(BJ)": [1.12, -0.21]}, "gap_between_the_cells_levels_at_Γ_eV": {"r²SCAN+rVV10": 0.27, "HSE06+D3(BJ)": 0.69}, "about": "It was relaxed from the lowest form that an earlier search, in our DFT code, had found from starts near the plain cut. One whose atoms have hopped to other sites could be lower.", "largest_move_as_the_opening_relaxed_A": 0.31}, "free_gas": {"moment_muB": 0}, "energies": {"top_over_the_free_gas_eV": {"r²SCAN+rVV10": 0.38, "HSE06+D3(BJ)": 0.37, "rev-vdW-DF2": 0.41, "RPBE+D3(0)": 0.45}, "well_over_the_free_gas_eV": {"r²SCAN+rVV10": -0.082, "HSE06+D3(BJ)": -0.056, "rev-vdW-DF2": -0.051, "RPBE+D3(0)": -0.058}, "top_over_the_well_eV": {"r²SCAN+rVV10": 0.47, "HSE06+D3(BJ)": 0.42, "rev-vdW-DF2": 0.46, "RPBE+D3(0)": 0.51}}, "agreement": {"top_over_the_free_gas": "The 4 functionals span 0.080 eV (21% of r²SCAN+rVV10's value), and agree on the sign.", "well_over_the_free_gas": "The 4 functionals span 0.031 eV (38% of r²SCAN+rVV10's value), and agree on the sign."}, "the_gas's_vibrations_per_cm": {"about": "Harmonic, with the sheet held still, and negative where imaginary. Those under about 100 are within the noise.", "at_the_top": [135, 141], "along_the_path": 58}, "what_zero_point_energy_would_add_to_the_top_eV": 0.017, "rates": {"about": "Passages a second through one opening, from the gas at 1 bar, by harmonic transition-state theory with no tunnelling: the prefactor times exp(−top/kT). The prefactor has the ideal gas's free energy, and its vibrations and zero-point energy, free and at the top, with the sheet held still and soft or imaginary modes taken as at least 50 cm⁻¹. It counts one saddle, however many alike there are, and assumes that the opening is empty, so it's rough, by a factor of ten or more. A method whose rate would exceed that at which the gas arrives at the channel is left out.", "at_25_C": {"the_gas's_entropy_J_per_mol_K": 146, "log10_of_arrivals_per_s": 9.0, "log10_of_the_prefactor_per_s": 6.6, "log10_of_the_rate_per_s": {"r²SCAN+rVV10": 0.2, "HSE06+D3(BJ)": 0.3, "rev-vdW-DF2": -0.4, "RPBE+D3(0)": -1.0}, "spread_in_decades": 1.4}, "at_400_C": {"the_gas's_entropy_J_per_mol_K": 163, "log10_of_arrivals_per_s": 8.8, "log10_of_the_prefactor_per_s": 6.8, "log10_of_the_rate_per_s": {"r²SCAN+rVV10": 3.9, "HSE06+D3(BJ)": 4.0, "rev-vdW-DF2": 3.7, "RPBE+D3(0)": 3.4}, "spread_in_decades": 0.6}}, "well_before_the_top": {"height_A": 2.86, "from_the_axis_A": 0.05, "closest_contacts_A": ["Ne to S 3.59", "Ne to S 3.62", "Ne to S 3.66", "Ne to Mo 4.18", "Ne to Mo 4.19", "Ne to Mo 4.21"], "bader_charge_e": -0.02, "largest_move_of_a_sheet_atom_A": 0.0, "cell_moment_muB": {"r²SCAN+rVV10": 6.0, "HSE06+D3(BJ)": 6.0, "rev-vdW-DF2": 6.0, "RPBE+D3(0)": 6.0}, "largest_opposed_moments_in_the_atoms'_spheres_muB": {"HSE06+D3(BJ)": [1.12, -0.2]}, "gap_between_the_cells_levels_at_Γ_eV": {"r²SCAN+rVV10": 0.26, "HSE06+D3(BJ)": 0.69}}, "top_of_the_path": {"height_A": 0.0, "from_the_axis_A": 0.05, "closest_contacts_A": ["Ne to Mo 3.11", "Ne to Mo 3.11", "Ne to Mo 3.13", "Ne to Mo 3.13", "Ne to Mo 3.17", "Ne to Mo 3.17"], "bader_charge_e": -0.11, "widening_A": {"Mo": 0.04}, "largest_move_of_a_sheet_atom_A": 0.04, "cell_moment_muB": {"r²SCAN+rVV10": 6.0, "HSE06+D3(BJ)": 4.0, "rev-vdW-DF2": 0.4, "RPBE+D3(0)": 4.0}, "largest_opposed_moments_in_the_atoms'_spheres_muB": {"HSE06+D3(BJ)": [1.2, -0.56], "rev-vdW-DF2": [0.51, -0.44]}, "gap_between_the_cells_levels_at_Γ_eV": {"r²SCAN+rVV10": 0.27, "HSE06+D3(BJ)": 0.82}, "energy_of_deforming_the_sheet_alone_eV": 0.03}, "path": {"about": "In r²SCAN+rVV10 on the quicker settings and the coarser mesh, with the smearing's entropy. Here energies count from the first image, in which the gas is already near the sheet, at about -0.02 eV from the free gas. The images include the saddles that were climbed. The others are only roughly relaxed, on springs, and can lie a few per cent over those. Of two humps that mirror each other only one was climbed. ", "images_height_A": [4.57, 4.03, 3.49, 2.96, 2.42, 1.88, 1.34, 0.81, 0.0, -0.81, -1.34, -1.88, -2.42, -2.96, -3.49, -4.03, -4.57], "images_eV": [0.0, -0.02, -0.04, -0.05, -0.04, 0.01, 0.13, 0.29, 0.4, 0.28, 0.14, 0.01, -0.04, -0.05, -0.04, -0.02, 0.0], "images_cell_moment_muB": [6.0, 6.0, 6.0, 6.0, 6.0, 6.0, 6.0, 6.0, 6.0, 6.0, 6.0, 6.0, 6.0, 6.0, 6.0, 6.0, 6.0], "saddles": [{"height_A": 0.0, "eV": 0.4}]}, "structures": {"about": "Cartesian positions in Å, from r²SCAN+rVV10, of the guest and then of 24 of the sheet's atoms about its way.", "cell": [[14.29, 8.25, 0.0], [-14.29, 8.25, 0.0], [0.0, 0.0, 17.0]], "empty": ["Mo 3.09 -0.19 0.00", "S 4.69 -0.92 1.57", "S 4.69 -0.92 -1.57", "S -2.93 1.67 1.52", "S -2.93 1.67 -1.52", "Mo -1.40 2.75 0.00", "S -1.55 4.52 1.56", "S -1.55 4.52 -1.56", "Mo 1.40 2.75 0.00", "S 2.93 1.67 1.52", "S 2.93 1.67 -1.52", "S 1.55 4.52 1.56", "S 1.55 4.52 -1.56", "Mo -1.74 -2.59 0.00", "S 0.00 -3.36 1.51", "S 0.00 -3.36 -1.51", "Mo 1.74 -2.59 0.00", "S 3.16 -3.60 1.58", "S 3.16 -3.60 -1.58", "S -3.16 -3.60 1.58", "S -3.16 -3.60 -1.58", "S -4.69 -0.92 1.57", "S -4.69 -0.92 -1.57", "Mo -3.09 -0.19 0.00"], "well_before_the_top": ["Ne -0.05 0.00 2.86", "Mo 3.08 -0.20 0.00", "S 4.69 -0.92 1.57", "S 4.69 -0.92 -1.57", "S -2.93 1.67 1.52", "S -2.93 1.67 -1.52", "Mo -1.40 2.75 0.00", "S -1.55 4.52 1.56", "S -1.55 4.52 -1.56", "Mo 1.40 2.75 0.00", "S 2.93 1.67 1.52", "S 2.93 1.67 -1.52", "S 1.55 4.52 1.56", "S 1.55 4.52 -1.56", "Mo -1.73 -2.59 0.00", "S 0.00 -3.36 1.51", "S 0.00 -3.36 -1.51", "Mo 1.73 -2.59 0.00", "S 3.16 -3.60 1.57", "S 3.16 -3.60 -1.57", "S -3.16 -3.60 1.57", "S -3.16 -3.60 -1.57", "S -4.69 -0.92 1.57", "S -4.69 -0.92 -1.57", "Mo -3.09 -0.20 0.00"], "top_of_the_path": ["Ne 0.00 -0.05 0.00", "Mo 3.12 -0.21 0.00", "S 4.71 -0.93 1.57", "S 4.71 -0.93 -1.57", "S -2.93 1.67 1.52", "S -2.93 1.67 -1.52", "Mo -1.42 2.79 0.00", "S -1.55 4.54 1.57", "S -1.55 4.54 -1.57", "Mo 1.41 2.79 0.00", "S 2.93 1.67 1.52", "S 2.93 1.67 -1.52", "S 1.55 4.54 1.57", "S 1.55 4.54 -1.57", "Mo -1.76 -2.61 0.00", "S 0.00 -3.36 1.51", "S 0.00 -3.36 -1.51", "Mo 1.76 -2.61 0.00", "S 3.18 -3.61 1.58", "S 3.18 -3.61 -1.58", "S -3.18 -3.61 1.58", "S -3.17 -3.61 -1.58", "S -4.71 -0.93 1.57", "S -4.71 -0.93 -1.57", "Mo -3.12 -0.21 0.00"]}, "run_times": ["r²SCAN+rVV10 relaxations of the perfect sheet's unit in VASP, at eight lattice constants (3 atoms): 1,317 s on 8 vCPUs (AMD EPYC).", "r²SCAN+rVV10 relaxation in VASP, with any trials of other spin states, 4 runs (74 to 75 atoms): 4,928 to 10,576 s each on 32 vCPUs (AMD EPYC, Intel Xeon).", "a search for resting places and paths, by the learned potential PET-MAD-S 1.6 (75 atoms): 290 s on 8 vCPUs (Intel Xeon).", "r²SCAN+rVV10 relaxation of one image across its path, in VASP, 18 runs (75 atoms): 1,086 to 3,235 s each on 16 vCPUs (AMD EPYC, Intel Xeon).", "r²SCAN+rVV10 search for a saddle in VASP, with the guest's vibrations and any trials of other spin states there (75 atoms): 6,795 s on 32 vCPUs (AMD EPYC).", "single points in VASP, with any trials of other spin states, by r²SCAN+rVV10, rev-vdW-DF2, RPBE+D3(0), 3 runs (74 to 75 atoms): 20,652 to 23,780 s each on 16 vCPUs (AMD EPYC).", "single points in VASP, with any trials of other spin states, by r²SCAN+rVV10, HSE06+D3(BJ), 3 runs (74 to 75 atoms): 26,507 to 31,167 s each on 32 vCPUs (AMD EPYC).", "single points in VASP, with any trials of other spin states, by r²SCAN+rVV10 (74 atoms): 8,524 s on 16 vCPUs (AMD EPYC).", "single points in VASP, with any trials of other spin states, by r²SCAN+rVV10, rev-vdW-DF2, RPBE+D3(0) (1 atoms): 279 s on 8 vCPUs (Intel Xeon).", "single points in VASP, with any trials of other spin states, by r²SCAN+rVV10, HSE06+D3(BJ) (1 atoms): 217 s on 8 vCPUs (AMD EPYC).", "single points in VASP, with any trials of other spin states, by r²SCAN+rVV10 (1 atoms): 58 s on 8 vCPUs (AMD EPYC)."]}